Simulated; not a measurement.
{"formula": "La11Pd4Ag9", "space_group": "Cmmm", "property": "plasma frequency and Fermi velocity", "method": {"name": "r²SCAN", "program": "The DFT code and BoltzTraP2 26.3.1", "known_error": "In our tests on 28 metals, its plasma frequencies missed the measured ones by 13% in the median and were mostly too high, most of all in the magnets Fe and FeSn, at 1.7 and 2.6 times the measured."}, "notes": ["BoltzTraP2 interpolated the bands from 2853 irreducible k-points. The sums over the Fermi surface are at 300 K, without spin–orbit coupling. The plasma frequency is Drude's, unscreened. All electrons are taken to have one mean free path λ, which isn't calculated. Correlations that make electrons heavier are left out."], "values": {"plasma_frequency_eV": 2.58, "rms_fermi_velocity_1e5_m_per_s": 2.96, "resistivity_times_mean_free_path_1e-16_ohm_m2": 23.5, "lowest_plasma_frequency_eV": 2.05, "highest_plasma_frequency_eV": 3.35, "resistivity_times_mean_free_path_along_best_axis_1e-16_ohm_m2": 15.0, "resistivity_times_mean_free_path_along_worst_axis_1e-16_ohm_m2": 33.7}, "structure": {"cell": {"a": 14.649, "b": 22.02, "c": 3.87}, "sites": [["La", "2a", 0, 0, 0], ["La", "4g", 0.2946, 0, 0], ["La", "4i", 0, 0.1691, 0], ["La", "4i", 0, 0.3686, 0], ["La", "8p", 0.2382, 0.172, 0], ["Pd", "8q", 0.1508, 0.4014, 0.5], ["Ag", "2c", 0.5, 0, 0.5], ["Ag", "8q", 0.1046, 0.2662, 0.5], ["Ag", "8q", 0.1393, 0.0724, 0.5]], "relaxed_in": "r²SCAN", "starting_structure": "a calculated one from the Alexandria database"}, "ground_state": {"method": "r²SCAN", "program": "dft", "energy_above_hull_meV_per_atom": 16, "magnetic_order": "none"}, "notes_on_the_results": {"notes": ["The plasma frequency is 3.35 eV along c, 2.14 along a and 2.05 along b, with a root mean square of 2.58. On their own k-mesh, these sums have 0.76 states per eV and atom at the Fermi level.", "The resistivity times λ is 15.0 × 10⁻¹⁶ Ω m² along c, 31.9 along a and 33.7 along b, with a harmonic mean of 23.5."]}, "run_times": {"this_property": ["r²SCAN single point with band energies, 18 runs (24 atoms, 90 k-points): from 34 s (bands at 72 k-points) to 6.9 min (bands at 320 k-points) on 16 vCPUs, summing to 56 min.", "BoltzTraP2, band interpolation and Boltzmann transport, 6 runs (24 atoms, 16 bands): from 4 s (33 irreducible k-points) to 52 s (2,853 irreducible k-points) on 4 vCPUs, summing to 82 s.", "Together these used 15 vCPU-hours."]}}